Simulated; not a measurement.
{"formula": "CuGaO2", "space_group": "R-3m", "property": "the optical frequencies, with the atoms that move in each", "method": {"name": "lattice dynamics at Γ, starting from the crystal as relaxed in vdW-DF-cx", "program": "VASP 6.6.1", "run_in": "vdW-DF-cx", "as_run": ["VASP calculated the vibrations at Γ from displacements in vdW-DF-cx, for the relaxed crystal."], "in_general": "The harmonic frequencies at the zone centre of the primitive cell are calculated in the ground state's own method and magnetic order, for a metal or an insulator. They leave out the longitudinal shift, anharmonicity and the rest of the zone, so they can't show that a crystal is stable. Against 15 or more crystals' measurements, r²SCAN's and HSE06's highest frequency was typically 2 or 3% off, more if soft. Our DFT code gives the force constants, or VASP the forces on displaced atoms, from which our own scripts take them. The scripts impose the crystal's symmetry and the acoustic sum rule, and find the modes."}, "notes": ["VASP calculated the vibrations at Γ from displacements in vdW-DF-cx, for the relaxed crystal."], "structure": {"cell": {"a": 2.978, "c": 17.216}, "sites": [["Cu", "3a", 0, 0, 0], ["Ga", "3b", 0, 0, 0.5], ["O", "6c", 0, 0, 0.1076]], "relaxed_in": "vdW-DF-cx", "starting_structure": "a calculated one from the Materials Project"}, "values": {"lowest_optical_vibration_at_Γ_in_cm⁻¹": 128, "highest_vibration_at_Γ_without_the_longitudinal_shift_in_cm⁻¹": 701}, "notes_on_the_results": {"notes": ["Optical vibrations at Γ in cm⁻¹, each with the element that has the largest share of its kinetic energy: 128 (×2, 60% Cu), 341 (52% Ga), 359 (×2, 100% O), 380 (×2, 76% O), 614 (79% O), 701 (100% O). In a polar crystal these are the transverse frequencies.", "Each element's frequency in cm⁻¹, if one of its atoms moved in every primitive cell, all in step, with the other atoms held, as a root mean square over sites and directions: Cu 211, Ga 230 and O 460. That leaves out the forces between an atom and its own copies, the nearest 3.0 Å away, so an atom that moved alone could be far faster. The root mean square of all the frequencies at Γ, with the three acoustic ones as zero, is 361 cm⁻¹."]}, "run_times": {"this_calculation": ["VASP, vdW-DF-cx forces in one displaced cell for Γ phonons, 6 runs (4 atoms, 432 k-points): 35 to 64 s each on 16 vCPUs (AMD EPYC), summing to 5.5 min."]}}